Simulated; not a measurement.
{"molecule": "ScS", "what": "The cross section and rate for the ionisation of scandium monosulfide by electrons, with its polarisability, in the gas", "formula": "SSc", "about": "Each species is calculated as one molecule in vacuum, in its lowest form found. Molecules are chosen to fill series, and some have never been made.", "series": ["The ions of MS, in the gas"], "method": {"structure": "The lowest form found of the neutral, a doublet, from starts that the learned potential OrbMol-v2 proposed. It was relaxed in ωB97X-D3(BJ), in PySCF.", "cross_section": "The binary-encounter-Bethe (BEB) model of Kim and Rudd (Phys. Rev. A 50, 3954), a formula with no fitted constant, on the binding and kinetic energies of Hartree–Fock orbitals from PySCF 2.15.1. Those are in def2-TZVP. The level with the largest share (95%) of the orbital that ωB97X-D3(BJ)'s ion lacks is moved to ωB97M-V's vertical ionisation energy, as is any that lies above that, and the others keep Hartree–Fock's energies, which are often too deep. The rates depend strongly on those levels, so they're rougher than the peak. It's the total over all the ions that a collision gives, but leaves out excitation followed by autoionisation. Orbitals of like energies are listed together. Atoms beyond Ne have that basis uncontracted, and SBKJC core potentials, after Huo and Kim (Chem. Phys. Lett. 319, 576). Ionisation from those cores is left out.", "on_G₀W₀'s_levels": "The same sum, on ωB97X-D3(BJ)'s orbitals in that basis, with their binding energies from PySCF's G₀W₀ (density-fitted, by analytic continuation), and with no level moved. Each estimates a band of the photoelectron spectrum, without spin–orbit coupling, though beyond about 20 eV a real band often breaks up into satellites. Levels that DFT puts deeper than 40 eV only keep DFT's energies, and are marked so. A level's make-up is Löwdin's, in the free atoms' orbitals. Each spin has levels of its own, which only roughly stand for the ion's multiplets.", "dipole_and_polarisability": "ωB97M-V without its VV10 term, in PySCF, with all electrons in x2c-TZVPPall and diffuse functions. The polarisability is the electronic part alone, from the dipole in small static fields."}, "checks_against_measurements": ["On 1 measured peak cross section of a transition metal's compound, BEB on Hartree–Fock's levels is off by 0.30 Å² (2.0%), but that is too few to judge. BEB on G₀W₀'s levels is off by 9.7%.", "The rates, and the cross sections away from the peak, aren't checked.", "On 23 measured first photoelectron bands of transition metals' compounds (mostly closed shells), G₀W₀ is off by a mean of 0.25 eV (2.6%) and at most 0.7 eV, which passes the limit of 5% that was set beforehand. Their deeper levels aren't checked.", "On 16 measured polarisabilities (of hydrides, halides, three metallocenes and OsO4), ωB97M-V is off by a mean of 0.31 Å³ (3.6%), which passes the limit of 6% that was set beforehand, as do its trends. It had no case like this one, so this counts as unchecked."], "vertical_ionisation_energy_eV": {"ωB97M-V": 6.56, "PBE0-D3(BJ)": 6.64, "r²SCAN-D4": 6.51, "B2GP-PLYP-D3(BJ)": 6.55, "CCSD(T)": 6.58}, "Hartree–Fock_orbitals_[binding_eV,kinetic_eV,electrons]": [[7.2, 14.0, 1, "moved to the ionisation energy"], [8.9, 19.9, 4], [9.8, 27.3, 2], [22.3, 14.8, 2], [45.2, 56.9, 6], [72.9, 32.5, 2]], "BEB_cross_section_Å²": {"8 eV": 0.426, "10 eV": 1.48, "12 eV": 3.12, "15 eV": 5.09, "20 eV": 7.21, "30 eV": 9.22, "50 eV": 9.93, "70 eV": 9.56, "100 eV": 8.67, "200 eV": 6.3, "500 eV": 3.49, "1000 eV": 2.07}, "its_peak": {"eV": 48, "Å²": 9.93}, "BEB_rate_coefficient_for_Maxwellian_electrons_m³_per_s": {"kT = 2 eV": {"value": 1.7e-15, "with_the_methods'_highest_and_lowest_ionisation_energies": [1.7e-15, 1.8e-15]}, "kT = 3 eV": {"value": 8.2e-15, "with_the_methods'_highest_and_lowest_ionisation_energies": [8.1e-15, 8.4e-15]}, "kT = 5 eV": {"value": 3.3e-14, "with_the_methods'_highest_and_lowest_ionisation_energies": [3.3e-14, 3.3e-14]}, "kT = 10 eV": {"value": 1.1e-13, "with_the_methods'_highest_and_lowest_ionisation_energies": [1.1e-13, 1.1e-13]}}, "on_G₀W₀'s_levels": {"G₀W₀_levels_[binding_eV,kinetic_eV,electrons,make-up]": [[6.8, 19.8, 1, "78% Sc 4s"], [8.8, 22.7, 4, "76% S 3p, 20% Sc 3d"], [9.2, 28.7, 1, "80% S 3p"], [9.2, 32.9, 1, "76% S 3p"], [18.6, 14.8, 2, "84% S 3s"], [38.4, 55.0, 2, "97% Sc 3p"], [39.3, 56.7, 4, "100% Sc 3p"], [62.0, 32.1, 2, "99% Sc 3s", "DFT's"]], "BEB_cross_section_Å²": {"8 eV": 0.258, "10 eV": 1.37, "12 eV": 2.94, "15 eV": 4.83, "20 eV": 6.95, "30 eV": 9.13, "50 eV": 10.1, "70 eV": 9.81, "100 eV": 8.98, "200 eV": 6.61, "500 eV": 3.68, "1000 eV": 2.19}, "its_peak": {"eV": 52, "Å²": 10.1}, "BEB_rate_coefficient_for_Maxwellian_electrons_m³_per_s": {"kT = 2 eV": 1.5e-15, "kT = 3 eV": 7.6e-15, "kT = 5 eV": 3.1e-14, "kT = 10 eV": 1.1e-13}, "agreement": "Its first level, at 6.84 eV, is 4% above ωB97M-V's vertical ionisation energy. Its peak is 1% above that on Hartree–Fock's levels, and its rate at kT = 3 eV is 8% below theirs."}, "in_ωB97M-V": {"dipole_moment_D": 5.7, "mean_polarisability_Å³": 19.5}, "atoms_in_ωB97X-D3(BJ)_Å": "Sc 0.000 0.000 0.000; S -1.312 -1.630 -0.262", "run_times": ["ωB97X-D3(BJ) relaxations of a neutral species, with its vibrations, and its single points in four functionals and with spin–orbit coupling, and its ions at that structure, its Hartree–Fock orbitals and its dipole in small fields, in PySCF (2 atoms): 218 s on 4 vCPUs (Intel Xeon).", "ωB97X-D3(BJ) single points of a neutral and its cation, with the neutral's Hartree–Fock orbitals and G0W0 levels, in PySCF (2 atoms): 19 s on 4 vCPUs (AMD EPYC)."]}